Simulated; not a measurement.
{"series": "Li on Ta's site in different crystals", "what_changes": "the host, in order of its band gap", "about": "These values are gathered from the members' own records, and the series may have further members that aren't given here. A pair of members is compared in the methods that have both. The methods disagree on it if two put it in opposite orders, each by more than any stated margin, and it's otherwise too close to tell if one is within that margin. Signs are counted likewise. A percentage is null where the mean size is within the margin. Agreement between methods doesn't show that they're right.", "quantities": [{"quantity": "the donor level, at which it stops being positive, in eV below the conduction-band bottom", "methods_and_checks": ["Each member is one guest atom in a supercell at one k-point, corrected for the cell's size, and usually by a larger cell in r²SCAN, which in narrow gaps has four. With VASP its structures were searched for in PBEsol and relaxed in r²SCAN, with rVV10 where that is named. The hybrids HSE06 and DD-RSH-CAM, in our DFT code, start mainly from those and from each other's, and r²SCAN's levels are set against HSE06's band edges, so the three aren't independent. Spin–orbit coupling is left out. Where an element has several sites, members may be on different ones. A value that isn't settled is left out, and the members' own records have further doubts. On 104 measured levels r²SCAN was 14% of the gap off on average, which passed our mark. It missed on 3d metals on a site and in Ge. On 105 measured levels HSE06 was 13% of the gap off on average, which passed our mark. It missed on 3d metals on a site, on interstitials and in Ge. On 98 measured levels DD-RSH-CAM was 16% of the gap off on average, which passed our mark. It missed on 3d metals on a site, on interstitials, in Ge, on single acceptors, on interstitial hydrogen and on 3d metals. The tests of the method as it's run here weren't blind: the calculation, and our rules for which values count, were refined after results on those cases had been seen, though nothing was fitted to them. In earlier blind tests against measurement, all three passed our mark on hydrogen and missed it on single donors, and r²SCAN passed it on 3d metals and missed it on single acceptors. A level in the gap is never negative, so the tally of signs says nothing here."], "members": [{"member": "Ta3N5 (Cmcm)", "note": "It is (+1/−4) in r²SCAN. It isn't settled in HSE06 and DD-RSH-CAM.", "r²SCAN": 0.98}, {"member": "Ta2O5 (C2/c)", "r²SCAN": 3.34, "HSE06": 3.27, "DD-RSH-CAM": 3.46}]}, {"quantity": "the acceptor level, at which it turns negative, in eV above the valence-band top", "methods_and_checks": ["Each member is one guest atom in a supercell at one k-point, corrected for the cell's size, and usually by a larger cell in r²SCAN, which in narrow gaps has four. With VASP its structures were searched for in PBEsol and relaxed in r²SCAN, with rVV10 where that is named. The hybrids HSE06 and DD-RSH-CAM, in our DFT code, start mainly from those and from each other's, and r²SCAN's levels are set against HSE06's band edges, so the three aren't independent. Spin–orbit coupling is left out. Where an element has several sites, members may be on different ones. A value that isn't settled is left out, and the members' own records have further doubts. On 104 measured levels r²SCAN was 14% of the gap off on average, which passed our mark. It missed on 3d metals on a site and in Ge. On 105 measured levels HSE06 was 13% of the gap off on average, which passed our mark. It missed on 3d metals on a site, on interstitials and in Ge. On 98 measured levels DD-RSH-CAM was 16% of the gap off on average, which passed our mark. It missed on 3d metals on a site, on interstitials, in Ge, on single acceptors, on interstitial hydrogen and on 3d metals. The tests of the method as it's run here weren't blind: the calculation, and our rules for which values count, were refined after results on those cases had been seen, though nothing was fitted to them. In earlier blind tests against measurement, all three passed our mark on hydrogen and missed it on single donors, and r²SCAN passed it on 3d metals and missed it on single acceptors. A level in the gap is never negative, so the tally of signs says nothing here."], "members": [{"member": "Ta3N5 (Cmcm)", "note": "It is (+1/−4) in r²SCAN. It isn't settled in HSE06 and DD-RSH-CAM.", "r²SCAN": 1.29}, {"member": "Ta2O5 (C2/c)", "r²SCAN": 1.65, "HSE06": 1.8, "DD-RSH-CAM": 2.34}]}, {"quantity": "formation energy from the elements at 0 K, with the Fermi level in mid-gap, in eV", "methods_and_checks": ["The guest comes from its element at 0 K, and any atom that it replaces returns to its own, so no compound limits their chemical potentials. The Fermi level is in the middle of HSE06's gap, and each method has its own lowest charge there. The elements have r²SCAN's structures and magnetic orders in each method, but for weak moments and moves worth under 0.05 eV, and any change that r²SCAN found in a larger supercell is added in each. Unless it's noted otherwise, the r²SCAN and rev-vdW-DF2 values are VASP's, shifted by our DFT code's difference from it on single points in r²SCAN. The HSE06 value comes from the same code and supercells as its levels, with no dispersion forces. The rev-vdW-DF2 value comes from single points in VASP on r²SCAN's structures and spins, at each charge within 0.5 eV of the lowest in r²SCAN. HSE06's and rev-vdW-DF2's formation energies haven't been checked against measurements."], "members": [{"member": "Ta3N5 (Cmcm)", "r²SCAN": 5.1, "rev-vdW-DF2": 4.92}, {"member": "Ta2O5 (C2/c)", "r²SCAN": 8.27, "rev-vdW-DF2": 7.71}], "agreement": {"margin": 0.1, "rev-vdW-DF2 against r²SCAN": {"on_each_member's_sign": {"agree": 2, "disagree": 0}, "on_each_pair's_order": {"agree": 1, "disagree": 0}, "mean_difference": -0.37, "mean_absolute_difference_as_percent_of_the_mean_size": 5.5, "mean_absolute_difference_in_changes_between_members_as_percent_of_their_mean_size": 12.0}}}]}